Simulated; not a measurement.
{"formula": "RbSmMo2O8", "space_group": "Pbcn", "property": "point defect", "of": {"defect": "interstitial H"}, "method": {"name": "r²SCAN supercell at one k-point, searched from several starting structures in PBEsol, corrected for its size, and set against HSE06's band edges", "program": "VASP 6.6.1, with our DFT code for the band edges and the permittivity, and pydefect 0.10.1 for the correction"}, "notes": ["Charges from +1 to −1 were calculated, in a supercell of 96 atoms whose images lie 9.6 Å apart. There, at one mean-value k-point, away from Γ, VASP relaxed eleven defect structures with PBEsol, and then, with r²SCAN, the best at each charge that the defect held. A relaxation stops, often at its first step in the second functional, once it is predicted to gain under 4 meV more in the first or 8 meV in the second, and that gain is counted. One that runs out of steps may have up to 50 meV left. The size correction (after Kumagai and Oba) uses a static permittivity taken as 6.3 to 10.8 by axis. In our DFT code's perturbation theory with r²SCAN a polar vibration is too near zero in frequency to fix the permittivity, and that vibration is taken as real and very soft.", "Aligned by the mean electrostatic potential, HSE06's valence-band top lies 0.71 eV below r²SCAN's, and its conduction-band bottom 0.36 eV above r²SCAN's, whose gap is 4.03 eV with the supercell's settings. The 4f electrons of Sm are held in the core, so any band edge, level or trapping that they would bring is left out. Unless it is said below, a deep level stays put while those edges move, so its depth changes by that edge's shift.", "The remaining notes are on the crystal's structure and ground state.", "Sm is calculated as trivalent, with its 4f electrons held in the core, so their moment and levels are left out. Its PAW file is pslibrary's, regenerated with an added f projector that was set by agreement with VASP.", "Sm's empty 4f level may really lie below the conduction band, and narrow the gap.", "The gap in r²SCAN is usually too narrow, unless a real 4f level lies inside it."], "caution": "Some of these results are doubtful; see the notes after them.", "values": {"host_band_gap_eV": 5.11, "stable_charges": [1, 0, -1], "transition_levels": [{"charges": "+1/0", "above_valence_band_eV": 3.85, "below_conduction_band_eV": 1.25}, {"charges": "0/-1", "above_valence_band_eV": 4.56, "below_conduction_band_eV": 0.55}], "formation_energy_with_fermi_level_at_valence_band_top_eV": {"+1": -2.14, "0": 1.72, "-1": 6.28}, "formation_energy_with_fermi_level_in_mid_gap_eV": 0.42, "growth_for_these_energies": {"favours_the_defect": "most", "chemical_potentials_from_elements_at_0_K_eV": {"H": -0.71}, "in_equilibrium_with": ["H₂ gas at 1000 K and 1 bar"]}, "unpaired_electrons": {"+1": 0, "0": 1, "-1": 0}, "capture_of_a_carrier": {"charge_before": 0, "captures": "hole", "zero_phonon_line_eV": 3.85, "relaxation_energy_eV": 1.17, "mean_phonon_energy_meV": 76, "huang_rhys_factor": null, "classical_barrier_to_nonradiative_capture_eV": 1.54, "emission_peak_if_radiative_eV": 2.68, "emission_width_at_300_K_eV": 0.74}}, "structure": {"cell": {"a": 5.142, "b": 19.161, "c": 8.147}, "sites": [["Rb", "4c", 0, 0.2282, 0.25], ["Sm", "4c", 0, 0.9945, 0.25], ["Mo", "8d", 0.0208, 0.4011, 0.5134], ["O", "8d", 0.1017, 0.3174, 0.9783], ["O", "8d", 0.2253, 0.4037, 0.3393], ["O", "8d", 0.2473, 0.4641, 0.0019], ["O", "8d", 0.2369, 0.41, 0.6834]], "relaxed_in": "r²SCAN", "starting_structure": "a measured one from the Crystallography Open Database"}, "ground_state": {"method": "r²SCAN", "program": "our DFT code", "energy_above_hull_meV_per_atom": 0, "magnetic_order_without_4f_moments": "none"}, "notes_on_the_results": {"notes": ["At a charge of +1, it has 1 O at 1.01 Å. At a charge of 0, with one unpaired electron and 82% of the atoms' spin on one Mo, it has 1 O at 0.97 Å. At a charge of −1, it has 1 Mo at 1.82 Å, 1 O at 2.20 Å and 2 Sm at 2.50 Å.", "At a charge of 0 the defect can capture a hole from the valence-band top, which frees 3.85 eV. The atoms then move, by 8.2 amu^½ Å in mass-weighted distance, and give 1.17 eV to phonons, so the emission peaks at 2.68 eV. Of that relaxation, 0.23 eV is the correction for the cell's size, mostly for the ions' polarisation beyond it. The motion and its forces are only those within the cell. By the forces that set off that motion, the phonons' mean energy is 76 meV, and so the Huang–Rhys factor is 15. That makes the band 0.70 eV wide at half its height in the cold, and 0.74 eV at 300 K. The two states' parabolas cross 1.5 eV up, which is the classical barrier to capture without light. Any error in HSE06's gap passes into these energies. Stiff modes rule the phonons' mean energy, and far softer ones the atoms' motion, so that Huang–Rhys factor can't be trusted. The hole is taken from its band's edge, though by this method it first traps itself in this crystal, by 0.86 eV, which would lower the zero-phonon line by as much. In our tests in GaN, this method's emission peaks were 0.15 to 0.9 eV too low.", "H₂ is taken as no richer than at 1000 K and 1 bar, and all else is at 0 K. Steam and hydrogen's other gaseous compounds are counted only as solids at 0 K, so in a crystal that hydrogen reduces easily the true formation energy is higher. With the Fermi level less than 2.14 eV above the valence-band top its energy is below zero, so it would form until it had pushed the Fermi level back.", "By this method, the last electron at a charge of −1 is bound hardly more deeply, if at all, than one that traps itself in the perfect crystal, which gains 0.74 eV with its self-interaction avoided. So it may belong or pass to the host, and that charge may not be stable. Only its likeliest places were calculated, so a lower one may have been missed. Only the nearest neighbours are listed, so longer bonds may be left out. In such a compound of Mo, HSE06's gap may be too wide as well as too narrow, and the levels' depths err with it. The edges' error also passes into the formation energies of charged states, and of those with a shallow or localised carrier.", "The remaining notes are on the crystal's structure and ground state.", "Learned potentials relaxed some other structures of this formula and put them higher, and DFT didn't calculate them, so one may still be lower."], "on_the_method": {"known_error": "This sort of defect wasn't checked systematically, but donors' levels deeper than 0.1 eV were 0.4 eV from measured ones on average, and anion vacancies' 0.6 eV; formation energies were 0.5 eV off for Schottky and Frenkel pairs, nearly all in halides, and a like calculation of neutral oxygen vacancies was 0.8 eV off."}}, "run_times": {"this_property": ["Our DFT code, r²SCAN single point (48 atoms, 12 k-points): 25 s on 4 vCPUs (Intel Xeon).", "Our DFT code, HSE06 single point with band energies (48 atoms, 8 k-points, bands at 1 k-point): 2.6 min on 32 vCPUs (Intel Xeon).", "Our DFT code, r²SCAN single point with band energies (48 atoms, 24 k-points, bands at 4 k-points): 14 s on 16 vCPUs (AMD EPYC).", "Our DFT code, r²SCAN DFPT Γ-point phonons, permittivity and Born charges with their ground state (48 atoms, 12 k-points): 37 min on 16 vCPUs (Intel Xeon).", "pydefect, finite-size charge corrections, 13 runs: 2 to 4 s each on 4 vCPUs, summing to 39 s.", "Its runs, timed or not, include those on the perfect crystal, and any on an element, but not those behind its hull of competing phases."]}}